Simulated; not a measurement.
{"film": "amorphous In–Ga oxide (In:Ga = 2:1)", "defect": "one added H", "series": "Added H atoms in amorphous In–Ga oxide (In:Ga = 2:1), from site to site", "method": "Plane-wave PAW DFT in our DFT code, at the one k-point (¼, ¼, ¼) and at the film's own fixed lattice. r²SCAN found the structures, with the middle of a smooth cutoff at 330 eV in the searches and then at 540 eV. HSE06, DD-PBE0 and HISS are single points at those structures, at 510 eV. DD-PBE0 has 1/ε∞ = 0.259 of exact exchange, by the film's calculated ε∞, and HISS is a double range-separated hybrid. An even number of electrons was relaxed without spin, and then tested for a lower magnetic state in r²SCAN, but in the hybrids only at saddles with a narrow gap. \"HSE06, relaxed\" is no single point, but has each structure converged again in HSE06. At each charge DFT relaxed starting structures about the site, and for a full shell that stayed there a learned potential proposed more. The lowest form at the site was taken, which needn't be the lowest in the cell. Where hops were searched, it then settled, step by step, into any lower minimum that it reaches with its electrons kept, either over less than 0.2 eV or, if that minimum is no hop away, by a way no higher than its lowest hop. Values are for the settled form unless they say otherwise. H was searched throughout one sphere, of radius 3.5 Å about an O, so its forms lie at different places. At +1 it's a hydroxyl. At −1 it was searched as H⁻ on metal, and separately as a hydroxyl beside two electrons that metals trap within 4.2 Å of the H, and a level takes the lower of those in each method unless it says otherwise. That second search mostly began by drawing two metals together as the O between them made way. It had no learned potential, hops or settling, so how fast its form arises is unknown, and charge 0 wasn't started from it. A formation energy has the Fermi level at the conduction edge, counts O from ½O₂ and H from ½H₂ at rest, and has Kumagai and Oba's correction for a charge's images. A level (q/q′) is the Fermi level at which those charges tie. Levels are counted from the same method's conduction edge in the perfect cell, with its atoms at rest, so a negative one is in the gap and a positive one in the band. That edge is at Γ, from a 2×2×2 mesh. Electrons that spread over more than a quarter of the atoms are the band's, and give no value. Atoms' shares and charges, lengths and harmonic wavenumbers are r²SCAN's. A free energy adds the ideal gas and three modes for each atom that comes or goes, and no other change in the film's vibrations or edges. To see whether the glass itself had relaxed, each full shell's form was undone, with any missing O put back in the best of up to 25 holes. A form one hop away wasn't, and may include such a gain. It's the end of one of the lowest few hops, and others may end lower. In, Ga and Zn count as bonded to O within 2.65, 2.35 and 2.5 Å, and to H within 2.45, 2.2 and 2.25. A bond to O is broken or made if it passes that by 0.15 Å on both sides. Coordinates are in Å from the O, the vacant site, the H or the middle of two H.", "film's_making": "The film is modelled by 8 cubic, periodic and stoichiometric cells of 180 atoms, with no surface and no hydrogen of their own. A learned potential cooled each from a melt, at 10 K/ps from 1,900 to 700 K, at no pressure. r²SCAN relaxed the cells to zero pressure, though a cube keeps a shear stress of about 1 GPa, and aged them: it put a vacancy (neutral, and +2) or a proton at each O, or a hydride beside each metal atom, relaxed, undid that and relaxed again, and kept any form that was over 0.04 eV lower with no O–O or metal–metal bond. A wider search can still find lower ones. A sputtered or ALD film isn't made so, and its structure may differ.", "known_errors": "At 34 sites r²SCAN's search was repeated with twice the effort and another seed. Of their 60 forms, 49 kept their energy within 0.05 eV. Seven came out lower, by up to 0.4 eV (about 30% of r²SCAN's gap), and four higher, by up to 0.75. Forms in five compositions were relaxed again in cells eight times as large, in r²SCAN at the lower cutoff and with no new search. Some bare vacancies then gave their electrons to the band, and fell by 0.4 to 1.5 eV (30% of r²SCAN's gap or more), so the small cell can hold forms that a film wouldn't. They were all three neutral ones whose filled level lay within 0.3 eV of the conduction edge, three of 13 from there to 0.7, and seven of nine at +1 within 0.6, but none of 13 deeper forms. With electrons kept at the defect, 39 levels moved by 0.05 eV (root mean square; 4% of that gap), and 81 formation energies by 0.06, but 20 others, in which more than five atoms move over 0.5 Å, by 0.18 (15%). At the same structures, 16 r²SCAN levels differed in VASP by 0.04 eV, and 40 formation energies by 0.07 (root mean squares; 3 and 5% of the gap). From each method's conduction edge, 29 levels lay on average 0.57 eV higher in r²SCAN than in the RPA with G₀W₀'s edge, and 0.40 higher in HSE06 (19 and 14% of G₀W₀'s gap). DD-PBE0's and HISS's differed from the RPA's by 2 and 5% of it (root mean squares), though their gaps are 17% wider. Those tests were made before the hydroxyl was searched at −1. With about twice the starts its energy stayed within 0.05 eV at 17 of 24 sites, fell at six, by up to 0.3 eV (about 25% of r²SCAN's gap), and rose at one, by 0.4. A site then also starts from the whole cell's other minima, which lowered about one in eight, by a median of 0.3 eV and up to 1.2. Others may be missed by as much. In cells eight times as large, 20 forms with two electrons trapped beside one H were relaxed again too. Five of the nine whose filled level lay over r²SCAN's conduction edge or within 0.3 eV of it gave them to the band, but none of 11 deeper ones. With their electrons kept, their levels moved by 0.05 eV (root mean square; 3% of r²SCAN's gap). With the hydroxyl, 13 r²SCAN levels differed in VASP by 0.02 eV (2% of the gap), and 11 lay on average 0.57 eV over the RPA's, HSE06's 0.36 over, DD-PBE0's 0.04 under and HISS's 0.06 over (19, 12, 1 and 2% of G₀W₀'s gap). The correction for images puts its whole charge at the H, which by a model of two point charges lowers its level by about 0.02 eV.", "lab_check": "We found no measured thermodynamic level or formation energy of this defect in an amorphous film, so those and their trends with composition are unchecked. r²SCAN and HSE06 make H a shallow donor in crystalline ZnO, In₂O₃ and β-Ga₂O₃, as H or muonium is observed to be, while DD-PBE0 and HISS put its (+1/−1) level 0.3 eV under β-Ga₂O₃'s conduction edge. In dense amorphous InGaZnO₄ each method makes the lowest H⁺ stabler than the lowest H⁻ up to the conduction edge, in all eight cells, and in HSE06 no neutral atom was stable at any of 58 sites, as measured carriers and muons imply. A hydroxyl beside two trapped electrons, which was searched after that check, is stabler than the cell's lowest H⁺ at the edge in one of them in DD-PBE0 and HISS, and in none in r²SCAN or HSE06. With no bar set, H⁻'s filled level there (at the 50 or so sites where it stood out from the valence band) was on average 27% shallower in HSE06 than a measured state that grows with H but may be OH's, and 3 to 6% deeper in HISS and DD-PBE0. Five of hydrogen's harmonic wavenumbers in crystalline ZnO and In₂O₃ were 5.3% from measured ones in r²SCAN (root mean square, with the stretches' anharmonicity taken out), which just misses our bar of 5%. HSE06's gap of amorphous InGaZnO₄ is 21% under measured ones, and DD-PBE0's and HISS's are 8 to 9% over.", "cell": {"atoms": "In48 Ga24 O108", "side_Å": 13.28, "film's_density_g/cm³": 6.44}, "site": "cell 6, site 115, an O that was chosen at random, apart from its cell's others", "cell's_gap_eV": {"r²SCAN": 1.55, "HSE06": 2.56, "DD-PBE0": 3.34, "HISS": 3.52, "HSE06, relaxed": 2.62}, "calculated_static_permittivity_in_the_correction": 14.8, "charges": [{"charge": "+1", "starting_structures": "58, of which 18 went to another place or bonding", "hydrogen_is": "a hydroxyl", "hydrogen": [{"nearest_O_Å": 0.99, "next_O_Å": 1.84, "between_those_O_Å": 2.78, "nearest_O's_metals": "Ga at 1.96 Å (5 O), Ga at 2.28 Å (5 O), In at 2.28 Å (6 O)", "Bader_charge_e": 0.61}], "from_the_chosen_site_Å": 2.75, "film's_change": {"furthest_move": "O by 0.37 Å"}, "atoms_within_3.5_Å_xyz": "H 0.00 0.00 0.00; O -0.48 -0.85 -0.17; O 0.21 1.75 0.53; Ga -0.34 -0.99 -2.13; O 0.10 0.99 -2.21; In -1.04 1.06 2.17; Ga -0.29 2.42 -1.15; In 0.22 -2.25 1.48; O 1.88 -1.00 1.70; Ga -2.67 -0.37 -0.57; O -2.71 0.85 0.83; O -1.19 -1.11 2.77; In 2.16 1.90 1.47; O -2.15 -0.66 -2.35; O 0.95 1.12 3.03; O 1.21 -1.07 -3.10", "H's_wavenumbers_cm⁻¹": [3259, 1157, 918], "formation_energy_eV": {"r²SCAN": -0.87, "HSE06": -0.71, "DD-PBE0": -0.38, "HISS": -0.33, "HSE06, relaxed": -0.69}, "of_which_the_images'_correction_in_r²SCAN_eV": 0.1, "to_add_for_a_free_energy_eV": {"for its H, against 0.05 bar of H₂": {"100 °C": 0.45}}}, {"charge": "0", "searched_without": "any start from the hydroxyl beside trapped electrons, which with one electron may be a form too, and the lowest", "starting_structures": "2, of which 1 trapped their charge elsewhere in the film and 1 gave electrons to the conduction band", "no_form": "r²SCAN found none here, and the hybrids weren't tried."}, {"charge": "−1", "searched_as": "H⁻ on metal", "starting_structures": "45, of which 5 went to another place or bonding and 11 gave electrons to the conduction band", "hydrogen_is": "H on metal", "hydrogen": [{"nearest_O_Å": 2.493, "its_metals": "Ga at 1.58 Å (3 O), In at 2.28 Å (5 O)", "Bader_charge_e": -0.41}], "from_the_chosen_site_Å": 3.56, "film's_change": {"furthest_move": "O by 1.30 Å", "move_over_0.5_Å": "2 O and 1 In", "bonds_broken": "3 In–O and 1 Ga–O", "bonds_made": "1 In–O"}, "atoms_within_3.5_Å_xyz": "H 0.00 0.00 0.00; Ga 1.04 0.40 1.12; In -2.06 -0.36 0.92; O -0.94 1.62 1.64; O 2.50 -0.67 0.69; O -0.41 0.86 -2.52; O -1.18 -2.16 1.35; In -1.36 2.27 -1.23; O -2.73 0.74 -0.71; O 1.91 2.05 1.04; O 1.42 -1.91 -1.93; O 1.29 -0.29 2.82; O 0.34 3.27 -0.76; In 2.14 2.43 -1.25", "H's_wavenumbers_cm⁻¹": [1786, 874, 621], "highest_filled_Kohn–Sham_level_with_over_8%_on_H,_where_near_or_over_the_valence_edge_eV": {"HSE06": -2.4, "DD-PBE0": -3.17, "HISS": -3.32, "HSE06, relaxed": -2.45}, "formation_energy_eV": {"r²SCAN": 0.97, "HSE06": 0.88, "DD-PBE0": 0.52, "HISS": 0.37, "HSE06, relaxed": 0.84}, "of_which_the_images'_correction_in_r²SCAN_eV": 0.07, "to_add_for_a_free_energy_eV": {"for its H, against 0.05 bar of H₂": {"100 °C": 0.32}}}, {"charge": "−1", "searched_as": "a hydroxyl beside two trapped electrons", "starting_structures": "99, of which 52 gave electrons to the conduction band, 2 trapped their charge elsewhere in the film and 17 went to another place or bonding", "hydrogen_is": "a hydroxyl", "hydrogen": [{"nearest_O_Å": 0.989, "next_O_Å": 1.67, "between_those_O_Å": 2.64, "nearest_O's_metals": "In at 2.22 Å (6 O), In at 2.24 Å (5 O), In at 2.41 Å (4 O)", "Bader_charge_e": 0.59}], "trapped_electrons": {"of_the_highest_filled_level": "In with 4 O has 22% (and gains 0.59 e), In with 5 O has 14% (and gains 0.33 e)", "closest_of_those_metals": "In–In at 2.81 Å, against 3.46 in the perfect film"}, "from_the_chosen_site_Å": 2.78, "film's_change": {"furthest_move": "O by 1.23 Å", "move_over_0.5_Å": "6 O, 1 In and 2 Ga", "bonds_broken": "3 In–O and 4 Ga–O", "bonds_made": "4 In–O and 1 Ga–O"}, "atoms_within_3.5_Å_xyz": "H 0.00 0.00 0.00; O -0.40 0.47 -0.77; O 0.86 -1.01 1.02; Ga -0.04 -0.28 2.41; In 1.08 -0.32 -2.25; In 2.36 0.71 0.76; In -2.23 -1.08 -0.79; In -0.41 2.69 -0.90; O 0.19 -2.20 -1.88; In -0.45 -2.96 0.30; O 1.49 2.63 0.12; O 1.04 1.31 2.54; O 2.63 0.94 -1.48; O -1.82 0.12 2.62; O -1.13 2.89 1.15", "H's_wavenumbers_cm⁻¹": [3190, 1059, 975], "trapped_electrons'_Kohn–Sham_level_eV": {"r²SCAN": -0.14, "HSE06": -0.62, "DD-PBE0": -1.32, "HISS": -1.05, "HSE06, relaxed": -0.78}, "formation_energy_eV": {"r²SCAN": 0.78, "HSE06": 0.53, "DD-PBE0": 0.18, "HISS": 0.08, "HSE06, relaxed": 0.48}, "of_which_the_images'_correction_in_r²SCAN_eV": 0.04, "relaxed_at_+1,_in_r²SCAN_at_the_lower_cutoff": {"over_the_form_given_at_+1_eV": 0.52, "film's_furthest_atom_from_its_first_place_Å": 0.59}}], "level_(+1/−1)_from_the_conduction_edge_eV": {"r²SCAN": 0.83, "HSE06": 0.62, "DD-PBE0": 0.28, "HISS": 0.21, "HSE06, relaxed": 0.58}, "that_level_with_each_form_at_−1_eV": {"searched as H⁻ on metal": {"r²SCAN": 0.92, "HSE06": 0.79, "DD-PBE0": 0.45, "HISS": 0.35, "HSE06, relaxed": 0.76}, "searched as a hydroxyl beside two trapped electrons": {"r²SCAN": 0.83, "HSE06": 0.62, "DD-PBE0": 0.28, "HISS": 0.21, "HSE06, relaxed": 0.58}}, "stable_charge_at_the_conduction_edge,_before_any_hop": {"r²SCAN": "+1", "HSE06": "+1", "DD-PBE0": "+1", "HISS": "+1", "HSE06, relaxed": "+1"}, "those_methods_agree_on_it": true, "notes": ["In the first form at −1, it settled outside the places or the bonding that were searched, and the values are for where it went.", "In the first form at −1, the film doesn't go back once the defect is undone, but in r²SCAN stays 0.25 eV over where it began.", "In the second form at −1, in r²SCAN, the highest filled level lies over the conduction edge or within 0.3 eV of it, so in a larger cell the band may take its electrons.", "In the second form at −1, the search's lowest form didn't keep its electrons at the full cutoff, so this is the next that did, which lay 0.23 eV higher in the search."], "note_on_the_runs": "A run of rough relaxations has up to four, with the time of all and the steps of the longest.", "run_times": ["rough r²SCAN relaxations of a search, in our DFT code, 34 runs (180 to 181 atoms): 56 to 642 s each on 8 vCPUs (AMD EPYC, Intel Xeon).", "relaxations with a learned potential, and not DFT, 2 runs (181 atoms): 7 to 8 s each on one shared H100.", "r²SCAN relaxation and single point, in our DFT code, 6 runs (180 to 181 atoms): 166 to 611 s each on 8 vCPUs (AMD EPYC, AMD EPYC 9755).", "single points in HSE06, DD-PBE0, HISS, with the search for lower states, in our DFT code, 3 runs (180 to 181 atoms): 38 to 44 s each on one H200.", "HSE06 relaxation and single point, in our DFT code, 3 runs (180 to 181 atoms): 20 to 22 s each on one H200.", "r²SCAN force constants by finite differences, in our DFT code, 3 runs (181 atoms): 189 to 476 s each on 8 vCPUs (AMD EPYC).", "the molecule H₂ in each method, in our DFT code (2 atoms): 61 s on one H200.", "rough r²SCAN relaxations of a search, in our DFT code, 28 runs (180 to 181 atoms): 180 to 2,872 s each on 4 vCPUs (AMD EPYC, AMD EPYC 9755, Intel Xeon).", "single points in HSE06, DD-PBE0, HISS, with the search for lower states, in our DFT code (181 atoms): 57 s on one H100.", "HSE06 relaxation and single point, in our DFT code (181 atoms): 24 s on one H100.", "single points in r²SCAN, HSE06, DD-PBE0, HISS, with the search for lower states, in our DFT code (180 atoms): 132 s on one H200.", "single points in HSE06, with the search for lower states, in our DFT code (180 atoms): 38 s on one H200."]}